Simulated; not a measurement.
{"material": "amorphous Si₅₉H₂₉C₁₂ at 2.250 g/cm³", "family": "covalent amorphous films", "design": {"base": "Si", "second": "C", "second_percent": 12, "third": "H", "third_percent": 29, "fourth": null, "fourth_percent": 0, "packing": 101}, "nominal_atomic_percent": {"C": 12.0, "H": 29.0, "Si": 59.0}, "method": "One cell of this glass, which learned potentials quenched from the melt and DFT then relaxed. One cell's values scatter about the glass's. Springs hindered gas molecules from forming while it was hot, and where there is Si they also hinder any O from bonding to C or H. The density is an input. So fast a quench leaves far more dangling bonds than a real film has, and the composition may really crystallise or unmix. VASP then calculated the cells in r²SCAN+rVV10 at one k-point, without spin. A cell counts as relaxed if no force is over 0.15 eV/Å. A learned potential proposes how the ions follow a strain or a field, and directions in which it slides are pinned. That can leave one cell's modulus a fifth too high. The moduli are Voigt's averages, an upper bound. Neighbours are counted within 0.4 Å of the sum of their covalent radii but not across four-membered rings, and their means are over the atoms other than hydrogen. The mean bond length averages each kind of bond's median, and leaves out bonds to hydrogen. The formation energy is from the elements' crystals and molecules, whose runs had their own cutoff and k-meshes, with no correction. The electrons' responses are plain r²SCAN's. The spectrum is of independent electrons on a finer mesh, with the empty bands raised by HSE06's shift. The index is at 633 nm, from ε∞ in a finite field, with that spectrum's dispersion. A defect's absorption can pull a cell's index below √ε∞.", "check_against_measurements": {"summary": "Against measurements on deposited films, at their measured densities, this method's mean error, and its root-mean-square error in a change, were: Young's modulus 15% high and 31% (9 cases, and 4 with no value); index 31% high and 76% (10 cases, and 7 with no value); dielectric constant κ 4% low and 23% (13 cases, and 1 with no value). Over amorphous materials of all sorts, they were 1% high and 2% for 50 bond lengths, and 1% high and 13% for 53 coordination numbers. The index did no better than predicting no change. No formation energy or thermal conductivity was compared.", "properties": {"Young's modulus": {"bar": "missed, with an error in a change of 31%, against a bar of 22% and 143% for predicting no change", "least_change_taken_as_resolved": "37%"}, "dielectric constant κ": {"bar": "missed, with an error in a change of 23%, against a bar of 15% and 40% for predicting no change", "least_change_taken_as_resolved": "27%"}, "mean bond length": {"bar": "missed, with an error in a change of 2.7% among films, against a bar of 2% and 22% for predicting no change", "least_change_taken_as_resolved": "4%"}, "mean coordination number": {"bar": "missed, with an error in a change of 13% (15% among films), against a bar of 10% and 69% for predicting no change", "least_change_taken_as_resolved": "17%"}}, "failed": {"refractive index": "an error in a change of 76%, against a bar of 3.5% and 18% for predicting no change"}}, "caution": "Some of these results are doubtful; see the notes after them.", "atoms_in_the_cell": {"C": 15, "H": 36, "Si": 74}, "density_g_per_cm3": 2.25, "youngs_modulus_gpa": 104.521, "mean_coordination": 4.011, "mean_bond_length_angstrom": 2.254, "formation_energy_ev_per_atom": 0.194, "pressure_gpa": 3.489, "bulk_modulus_gpa": 79.203, "shear_modulus_gpa": 40.827, "hse06_gap_between_levels_at_gamma_ev": 0.398, "failures": ["It gave no response to a field. Its gap in r²SCAN is under 0.25 eV, which is too narrow for a finite field."], "structure_from_the_learned_potential": {"cubic_cell_side_angstrom": 11.92, "positions_angstrom": {"C": [[11.835, 3.047, 0.4], [0.861, 4.416, 9.053], [1.111, 3.397, 1.233], [7.878, 5.585, 11.788], [10.816, 2.705, 6.56], [1.456, 4.838, 1.329], [10.006, 1.86, 9.755], [0.954, 5.523, 10.211], [8.915, 2.858, 9.481], [4.784, 4.187, 11.459], [3.497, 4.288, 10.656], [10.509, 3.171, 1.122], [7.752, 2.744, 10.429], [2.996, 2.852, 10.391], [1.871, 2.395, 1.751]], "H": [[9.68, 2.979, 0.447], [6.034, 2.136, 5.238], [10.907, 1.774, 7.118], [10.366, 4.162, 1.547], [7.123, 5.186, 0.54], [10.343, 4.703, 10.894], [9.322, 3.865, 9.523], [5.694, 7.396, 8.157], [7.295, 4.654, 8.641], [2.229, 4.972, 2.091], [7.381, 1.726, 10.475], [4.556, 3.858, 0.566], [11.683, 3.323, 6.79], [4.684, 1.136, 11.669], [2.635, 2.394, 11.317], [5.322, 5.13, 11.528], [8.558, 2.725, 8.456], [4.945, 4.002, 4.491], [0.306, 9.775, 8.044], [8.851, 5.277, 0.238], [6.931, 3.368, 10.097], [11.734, 4.301, 8.75], [9.927, 3.229, 6.906], [9.734, 0.883, 9.358], [7.724, 5.144, 10.809], [0.032, 2.032, 0.02], [3.858, 2.241, 10.1], [10.743, 3.522, 3.889], [10.347, 4.906, 5.555], [10.184, 1.736, 10.819], [8.007, 3.036, 11.446], [10.443, 2.46, 1.943], [11.829, 3.688, 11.443], [10.944, 2.15, 9.288], [5.457, 3.434, 11.061], [6.952, 9.505, 8.53]], "Si": [[8.605, 8.092, 9.556], [5.842, 10.019, 0.108], [10.961, 7.563, 6.681], [5.618, 0.154, 9.397], [1.652, 7.305, 9.712], [1.7, 2.68, 9.056], [10.175, 6.485, 3.009], [0.17, 6.266, 1.709], [1.066, 0.706, 1.983], [3.473, 6.3, 5.108], [3.3, 0.189, 6.603], [1.31, 11.263, 5.596], [9.817, 10.655, 4.067], [6.206, 1.54, 7.656], [4.951, 3.516, 7.544], [7.124, 7.567, 7.748], [2.931, 8.231, 6.257], [8.896, 1.002, 4.411], [1.059, 0.353, 9.3], [3.909, 9.222, 8.099], [3.285, 11.357, 8.868], [5.348, 7.87, 11.378], [11.072, 11.644, 0.918], [6.061, 9.428, 2.383], [9.517, 9.239, 5.889], [3.958, 10.152, 3.378], [2.068, 9.339, 4.482], [7.468, 11.232, 10.884], [4.402, 6.539, 2.981], [7.691, 7.429, 11.645], [7.624, 4.927, 5.57], [2.933, 2.436, 6.995], [11.061, 7.587, 0.079], [8.102, 5.495, 7.728], [3.598, 7.161, 0.798], [2.159, 2.813, 4.824], [1.815, 5.228, 7.621], [0.893, 8.298, 2.733], [0.023, 11.154, 7.515], [11.046, 9.772, 2.307], [1.168, 7.497, 7.503], [7.118, 3.684, 2.604], [3.881, 5.118, 8.934], [4.659, 0.009, 0.721], [4.812, 11.704, 4.814], [3.398, 2.538, 2.859], [7.579, 1.422, 2.453], [8.018, 0.475, 6.536], [9.27, 8.206, 1.521], [8.244, 10.199, 2.426], [6.531, 7.431, 3.488], [0.684, 1.08, 4.243], [11.228, 5.981, 5.04], [7.311, 8.473, 5.574], [2.262, 5.398, 11.582], [9.588, 10.942, 7.499], [0.729, 8.948, 11.062], [2.166, 8.992, 0.925], [1.503, 5.007, 5.28], [5.243, 0.949, 2.799], [9.331, 10.309, 9.73], [11.077, 5.904, 10.463], [2.756, 11.081, 1.6], [10.736, 2.309, 4.738], [7.312, 2.796, 4.799], [4.906, 4.274, 2.847], [6.621, 10.703, 5.766], [8.652, 0.024, 0.904], [4.037, 7.389, 9.501], [5.289, 4.931, 5.761], [5.893, 10.348, 7.901], [8.08, 5.653, 3.401], [11.522, 10.937, 10.661], [9.998, 6.543, 8.532]]}}, "structure_relaxed_by_dft": {"cubic_cell_side_angstrom": 11.92, "positions_angstrom": {"C": [[11.858, 3.074, 0.413], [0.839, 4.428, 9.048], [1.134, 3.417, 1.248], [7.923, 5.535, 11.717], [10.841, 2.724, 6.593], [1.46, 4.863, 1.355], [10.018, 1.853, 9.788], [0.95, 5.534, 10.217], [8.914, 2.817, 9.442], [4.769, 4.153, 11.473], [3.492, 4.276, 10.652], [10.536, 3.197, 1.151], [7.74, 2.729, 10.377], [3.002, 2.841, 10.357], [1.913, 2.416, 1.749]], "H": [[9.692, 3.036, 0.479], [5.992, 2.149, 5.153], [10.911, 1.793, 7.162], [10.416, 4.186, 1.604], [7.113, 5.07, 0.359], [10.353, 4.647, 10.85], [9.311, 3.834, 9.443], [5.683, 7.336, 8.112], [7.264, 4.608, 8.582], [2.238, 5.008, 2.118], [7.332, 1.721, 10.398], [4.53, 3.697, 0.528], [11.735, 3.321, 6.797], [4.681, 1.126, 11.665], [2.668, 2.347, 11.279], [5.258, 5.113, 11.652], [8.566, 2.627, 8.419], [4.896, 3.946, 4.508], [0.278, 9.783, 8.079], [8.861, 5.264, 0.282], [6.942, 3.387, 10.038], [11.701, 4.31, 8.762], [9.968, 3.282, 6.941], [9.776, 0.856, 9.412], [7.919, 5.11, 10.715], [0.056, 2.064, 0.01], [3.87, 2.25, 10.02], [10.762, 3.528, 3.905], [10.306, 4.927, 5.555], [10.158, 1.767, 10.866], [7.994, 2.998, 11.405], [10.47, 2.462, 1.957], [11.848, 3.732, 11.463], [10.969, 2.149, 9.348], [5.485, 3.475, 11.007], [6.93, 9.456, 8.506]], "Si": [[8.615, 8.084, 9.561], [5.874, 10.001, 0.177], [10.96, 7.591, 6.711], [5.64, 0.106, 9.424], [1.64, 7.334, 9.73], [1.672, 2.685, 9.043], [10.18, 6.56, 3.029], [0.161, 6.268, 1.736], [1.086, 0.734, 1.993], [3.463, 6.305, 5.078], [3.474, 0.281, 6.64], [1.383, 11.295, 5.637], [9.881, 10.64, 4.084], [5.942, 1.416, 7.541], [4.929, 3.554, 7.563], [7.122, 7.56, 7.774], [2.924, 8.218, 6.259], [8.909, 0.964, 4.447], [1.054, 0.354, 9.276], [3.89, 9.222, 8.093], [3.293, 11.348, 8.894], [5.374, 7.881, 11.352], [11.114, 11.645, 0.938], [6.036, 9.479, 2.472], [9.526, 9.255, 5.916], [3.886, 10.119, 3.381], [2.003, 9.335, 4.511], [7.488, 11.221, 10.946], [4.412, 6.573, 2.967], [7.695, 7.392, 11.636], [7.614, 4.897, 5.529], [2.905, 2.478, 6.988], [11.009, 7.534, 0.093], [8.081, 5.472, 7.694], [3.612, 7.168, 0.761], [2.141, 2.822, 4.827], [1.785, 5.277, 7.643], [0.915, 8.312, 2.703], [0.019, 11.145, 7.493], [11.074, 9.772, 2.32], [1.158, 7.537, 7.527], [7.132, 3.734, 2.509], [3.865, 5.159, 8.934], [4.669, 0.009, 0.729], [4.816, 11.672, 4.773], [3.419, 2.565, 2.885], [7.562, 1.453, 2.482], [7.968, 0.492, 6.567], [9.241, 8.274, 1.514], [8.246, 10.215, 2.469], [6.544, 7.465, 3.526], [0.683, 1.079, 4.266], [11.205, 6.008, 5.07], [7.324, 8.476, 5.614], [2.248, 5.372, 11.588], [9.576, 10.987, 7.503], [0.665, 8.923, 11.084], [2.171, 8.993, 0.883], [1.484, 5.015, 5.302], [5.239, 0.947, 2.796], [9.337, 10.316, 9.737], [11.062, 5.879, 10.448], [2.747, 11.076, 1.582], [10.733, 2.32, 4.768], [7.29, 2.772, 4.717], [4.937, 4.303, 2.873], [6.617, 10.694, 5.775], [8.695, 0.055, 0.952], [4.015, 7.415, 9.518], [5.27, 4.937, 5.752], [5.877, 10.323, 7.905], [8.086, 5.677, 3.378], [11.531, 10.94, 10.662], [9.981, 6.511, 8.517]]}}, "notes_on_the_results": {"known_limit": "A later test found that the cells of amorphous Si₅₉H₂₉C₁₂ at 2.250 g/cm³ (a packing of 101) have partly unmixed. On average, Si is 94% of the atoms in a cell's richer half and 36% in the other, where a random mix would give about 66% and 52%. The means over the cells may therefore depend on their size, and needn't be a uniform film's. "}, "run_times": ["melt and quenches on learned NEPs in LAMMPS, and an anneal on PET-MAD-S 1.6, 6 runs (124 to 125 atoms): 3,287 to 14,198 s each on 4 vCPUs (AMD EPYC, Intel Xeon).", "r²SCAN+rVV10 relaxation in VASP, 6 runs (124 to 125 atoms): 429 to 1,448 s each on 16 vCPUs (AMD EPYC, Intel Xeon).", "r²SCAN response to a field in VASP, 2 runs (124 atoms): 2,141 to 2,572 s each on 16 vCPUs (AMD EPYC).", "r²SCAN+rVV10 force constants in VASP, 2 runs (124 atoms): 1,005 to 1,072 s each on 16 vCPUs (AMD EPYC).", "r²SCAN+rVV10 elastic constants in VASP, 6 runs (124 to 125 atoms): 807 to 1,740 s each on 16 vCPUs (AMD EPYC, Intel Xeon).", "HSE06 levels in VASP, 4 runs (124 to 125 atoms): 91 to 143 s each on 16 vCPUs (AMD EPYC).", "r²SCAN optical spectrum in VASP, 4 runs (124 to 125 atoms): 410 to 721 s each on 16 vCPUs (AMD EPYC, Intel Xeon).", "r²SCAN response to a field in VASP, with no result, 2 runs: 84 to 93 s each on 16 vCPUs (AMD EPYC, Intel Xeon)."]}